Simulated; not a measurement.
{"formula": "CsLiMnSe2", "space_group": "I-4m2", "property": "magnetic ordering temperature, exchange couplings and magnons", "method": {"name": "r²SCAN linear response, with a classical Monte Carlo", "program": "The DFT code and UppASD 6.0.2", "known_error": "On insulators it came within a fifth of the measured ordering temperature for 10 of 16 in our first test, but within a quarter for only 3 of 11 in a second, where it gave 0.5 to 5 times the measured one."}, "notes": ["The spins are turned slightly, with all the electrons free to relax, and the energy is mapped on E = −Σ J e·e over pairs of unit vectors, so a positive J favours parallel spins.", "The magnons are from linear spin-wave theory without anisotropy.", "The response is on a k-mesh of 90 points, with 112 empty bands and a smearing of 0.05 eV.", "The Curie–Weiss temperature is much rougher than an ordering temperature, and can have the wrong sign where couplings compete.", "A coupling's neighbours are the number of such pairs that an atom of its first site has, on average.", "With the same couplings, quantum spins S would have mean-field and Curie–Weiss temperatures (S + 1)/S times as large as these classical ones.", "For Cr, Mn, Fe and Ni, r²SCAN's couplings are about 1.1 to 1.7 times too strong (judging by Alaei et al., arXiv:2504.15764). Classical spins order too low, which partly hides that in the temperature.", "The remaining notes are on the crystal's structure and ground state.", "Without a U, the gap in r²SCAN+rVV10 of a compound with moments on an open d shell can be several times too narrow.", "r²SCAN+rVV10 can choose the wrong magnetic order, or give one to a crystal that really has none."], "caution": "Some of these results are doubtful; see the notes after them.", "values": {"neel_temperature_K": 158, "mean_field_temperature_K": 377, "curie_weiss_temperature_K": -361, "model_keeps_the_order": true, "magnon_bandwidth_meV": 42, "fastest_magnon_speed_km_per_s": 18, "slowest_magnon_speed_km_per_s": 0.84, "mean_spins_with_what_they_induce_μB": {"Mn": 4.85}, "chief_couplings": [{"pair": "Mn–Mn", "distance_Å": 4.26, "neighbours": 4, "spins": "opposed", "J_meV": -23.6}, {"pair": "Mn–Mn", "distance_Å": 6.03, "neighbours": 4, "spins": "parallel", "J_meV": 0.8}, {"pair": "Mn–Mn", "distance_Å": 7.83, "neighbours": 8, "spins": "half opposed", "J_meV": -0.2}]}, "structure": {"cell": {"a": 4.264, "c": 14.447}, "sites": [["Cs", "2a", 0, 0, 0], ["Li", "2c", 0, 0.5, 0.25], ["Mn", "2d", 0, 0.5, 0.75], ["Se", "4e", 0, 0, 0.3465]], "relaxed_in": "r²SCAN+rVV10", "starting_structure": "a calculated one, made by putting other elements into a structure from the Materials Project or the Crystallography Open Database and relaxing it with the learned potential PET-OMat"}, "ground_state": {"method": "r²SCAN+rVV10", "program": "dft", "energy_above_hull_meV_per_atom": 0, "magnetic_order": "antiferromagnetic"}, "notes_on_the_results": {"notes": ["In this calculation it is an insulator.", "All of one atom's couplings add up to: Mn +97.4 meV. In such a sum each counts as positive where it favours this order. The model fades them out between 7 and 14 Å, and each sum is of the faded ones, though the chief couplings are given whole. In the model, parallel spins lie 95 meV per spin above this order, with the structure held.", "In the model this order is stable against every small turn, so no spiral, canting or other order lies lower.", "In one direction its order has next to no stiffness, since its layers or chains are hardly coupled or since couplings cancel, and a lone layer or chain of such spins never quite orders. So the Monte Carlo's figure is only an estimate: the temperature at which the order spreads across the finite sample that was simulated, or across one of its layers. Whether and where the real crystal orders would depend on its anisotropy and on quantum fluctuations, which are left out."]}, "run_times": {"this_property": ["r²SCAN single point (10 atoms, 75 k-points, spin-polarised, light settings): 10 s on 4 vCPUs (AMD EPYC).", "r²SCAN single point with exchange couplings (10 atoms, 90 k-points, spin-polarised): 90 s on 16 vCPUs (AMD EPYC).", "UppASD, classical Heisenberg Monte Carlo temperature scan with the model's ground state and spin waves (2 spins and 84 couplings per cell, supercells of some thousands of spins): 40 s on 16 vCPUs (AMD EPYC).", "Together these used 35 vCPU-minutes."]}}